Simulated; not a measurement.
{"formula": "MgFe2I8", "space_group": "C2/m", "property": "relaxed structure and formation energy", "method": {"name": "r²SCAN+U+rVV10 (U = 2.5 eV on Fe)", "program": "our DFT code", "known_error": "On oxides and halides with a U in our tests, it missed measured formation enthalpies by 0.03 eV per atom and volumes by 2% on average. Its competing phases and elements may have used any of our builds. Put on one zero, their energies agreed within 0.13 meV per atom in nine of ten, but about one magnetic run in fifty ended in another state."}, "notes": ["A learned potential took the relaxation's first steps, and DFT finished it. No distortion of lower symmetry was looked for, except any that an order of spins or orbitals brings, so the crystal may be unstable against one.", "The values with spin–orbit coupling rest on a further run, with no atom moved and the spins started along c. All the others leave it out. In our tests on six compounds, our DFT code and VASP differed by 0.01 eV per atom on average in the coupling's effect on the formation energy.", "The hull is built from a list of measured and predicted phases of these elements, in the same method. Most of those were relaxed by a learned potential and then loosely by DFT, which in a few left the potential's cell as it was.", "The energies of the metals with a U, and of O₂, F₂ and Cl₂, each have a shift that is fitted to measured formation enthalpies.", "A label such as I1 counts that element's sites, in the structure's order.", "The formation energy is relative to hcp Mg, Fe's fitted energy and solid I₂.", "Its gap is called direct or indirect in the zone of the magnetic cell, which is twice as large as the crystal's primitive cell and folds its bands.", "In our tests on five chlorides and bromides, the gap in r²SCAN with a U was up to 1.5 eV too narrow.", "With spin–orbit coupling a gap in r²SCAN+U+rVV10 is usually too narrow, so it needn't be nearer the real one than the gap without.", "r²SCAN+U+rVV10 can choose the wrong magnetic order, or give one to a crystal that really has none."], "caution": "Some of these results are doubtful; see the notes after them.", "structure": {"cell": {"a": 14.501, "b": 8.532, "c": 6.843, "beta": 92.29}, "sites": [["Mg", "2a", 0, 0, 0], ["Fe", "4i", 0.1732, 0, 0.6233], ["I", "4i", 0.1728, 0, 0.2477], ["I", "4i", 0.3389, 0, 0.7412], ["I", "8j", 0.0835, 0.2371, 0.7585]], "relaxed_in": "r²SCAN+U+rVV10 (U = 2.5 eV on Fe)", "before_relaxation": {"source": "a calculated one from the Alexandria database", "space_group": "C2/m", "cell": {"a": 12.945, "b": 11.534, "c": 6.909, "beta": 93.72}, "sites": [["Mg", "2a", 0, 0, 0], ["Fe", "4i", 0.1973, 0, 0.6415], ["I", "4i", 0.1931, 0, 0.2682], ["I", "4i", 0.3842, 0, 0.7574], ["I", "8j", 0.0995, 0.1771, 0.7711]]}}, "values": {"formation_energy_eV_per_atom": -0.485, "energy_above_hull_meV_per_atom": 84, "band_gap_eV": 1.33, "gap_is_direct": false, "least_direct_gap_eV": 1.43, "density_g_per_cm3": 4.52, "volume_Å3_per_atom": 38.45, "magnetic_order": "antiferromagnetic", "kind_of_order_is_decided_in_this_method": true, "net_moment_μB_per_formula_unit": 0.0, "formation_energy_with_spin_orbit_eV_per_atom": -0.474, "band_gap_with_spin_orbit_eV": 1.2, "dimensions_of_bonding": 1, "is_polar": false, "nearest_neighbours_Å": {"Fe–I": 2.5, "Mg–I": 2.91}, "neighbours": {"Mg": "6 I (4 at 2.91 and 2 at 2.97 Å) [MgI₆ octahedron]", "Fe": "4 I (1 at 2.50, 1 at 2.57 and 2 at 2.60 Å) [FeI₄ tetrahedron, angles 102 to 112°]", "I1": "1 Fe at 2.57 Å and 1 Mg at 2.97 Å", "I2": "1 Fe at 2.50 Å", "I3": "1 Fe at 2.60 Å and 1 Mg at 2.91 Å"}, "shortest_distances_of_other_pairs_Å": {"Mg–Fe": 3.67}, "lowest_mixture_of_other_formulas": [{"formula": "FeI2", "space_group": "C2/m", "share_of_atoms": 0.545, "formation_energy_eV_per_atom": -0.431, "structure_is_from": "the Materials Project"}, {"formula": "MgI2", "space_group": "P-3m1", "share_of_atoms": 0.273, "formation_energy_eV_per_atom": -1.223, "structure_is_from": "the Materials Project"}, {"formula": "I2", "share_of_atoms": 0.182}], "energy_above_that_mixture_meV_per_atom": 84}, "notes_on_the_results": {"notes": ["The crystal's relaxation moved far from the starting structure.", "Through its 6 I, Mg shares edges with 2 Fe, and corners with 2 Fe. Through its 4 I, Fe shares an edge with 1 Mg, and a corner with 1 Mg.", "The strongest bonds, judged by their lengths, form chains, and the shortest contact between those is I–I at 4.19 Å.", "Another structure of this formula, one from Alexandria in space group C2/m too, lies 1 meV per atom above the crystal, which counts as a tie, and has nearly the same volume.", "Occupations of the d shells' natural orbitals, out of 1 for each spin, with U = 2.5 eV on Fe: Fe, majority 1.00 × 5 and minority 0.35, 0.32, 0.27, 0.14, 0.09.", "Its band edges weren't searched for again with spin–orbit coupling, so its gap with that may be too wide."]}, "run_times": {"relaxation_and_ground_state": ["The learned potential PET-OMat, first guess at the structure, which DFT may not use (11 atoms): 10 s on 4 vCPUs (AMD EPYC).", "Our DFT code, r²SCAN+U+rVV10 single point, 9 runs (11 atoms): from 8 s (18 k-points, spin-polarised, light settings) to 27 s (24 k-points, spin-polarised) on 4 vCPUs, summing to 2.2 min.", "Our DFT code, r²SCAN+U+rVV10 single point, 17 runs (spin-polarised, light settings): from 8 s (22 atoms, 9 k-points) to 19 s (22 atoms, 25 k-points) on 16 vCPUs (AMD EPYC), summing to 3.3 min.", "Our DFT code, r²SCAN+U+rVV10 relaxation, 4 runs (spin-polarised): from 6 s (11 atoms, 24 k-points, 2 steps) to 70 s (22 atoms, 48 k-points, 6 steps) on 16 vCPUs (AMD EPYC), summing to 1.9 min.", "Our DFT code, r²SCAN+U+rVV10 single point with band energies, 3 runs (22 atoms, spin-polarised): from 17 s (8 k-points, bands at 10 k-points) to 93 s (48 k-points, bands at 63 k-points) on 16 vCPUs (AMD EPYC), summing to 3.2 min.", "Our DFT code, r²SCAN+U+rVV10+SOC single point with band energies (22 atoms, 8 k-points, bands at 10 k-points): 59 s on 16 vCPUs (AMD EPYC).", "Together these used 2.7 vCPU-hours."]}}